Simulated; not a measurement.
{"formula": "Cs2NiP2S6", "space_group": "P2_1/c", "property": "electronic permittivity and Born charges", "method": {"name": "HSE06 perturbation theory, with the ions held, on the structure from r²SCAN+rVV10, in its magnetic order", "program": "dft", "known_error": "In our tests of HSE06 on 15 magnetic insulators, beside four in which it gave no value or didn't finish, the electronic permittivity was typically 6% from the measured one, and no crystal's mean error was much over 10%, except in two compounds of Eu, whose values were 20 and 51% too high."}, "notes": ["The indices and the reflectance, at normal incidence, hold well below the gap and above the vibrations, and the polarisability is by Clausius and Mossotti's relation. A single permittivity is a mean over directions, and the single index and the reflectance follow from the mean electronic permittivity. The principal indices are listed lowest first, and the birefringence is their spread.", "Tensors have x along a and y in the plane of a and b, and a Born tensor is that of the atom at its site's listed position, with a row for each direction of the field. An element's sites are numbered in the structure's order.", "The structure's stability wasn't tested in HSE06.", "The remaining notes are on the crystal's structure and ground state.", "Without a U, the gap in r²SCAN+rVV10 of a compound with moments on an open d shell can be several times too narrow.", "r²SCAN+rVV10 can choose the wrong magnetic order, or give one to a crystal that really has none."], "structure": {"cell": {"a": 5.913, "b": 12.642, "c": 9.361, "beta": 125.67}, "sites": [["Cs", "4e", 0.2935, 0.1722, 0.5298], ["Ni", "2a", 0, 0, 0], ["P", "4e", 0.3306, 0.539, 0.3783], ["S", "4e", 0.0196, 0.0689, 0.7619], ["S", "4e", 0.2068, 0.658, 0.4628], ["S", "4e", 0.4827, 0.0757, 0.2386]], "relaxed_in": "r²SCAN+rVV10", "starting_structure": "a measured one from the Crystallography Open Database"}, "values": {"electronic_permittivity": 4.12, "refractive_index": 2.03, "principal_refractive_indices": [1.915, 1.932, 2.225], "birefringence": 0.31, "reflectance_below_the_gap": 0.115, "electronic_polarisability_Å3_per_formula_unit": 34.6, "electronic_permittivity_tensor": [[4.95, 0, -0.09], [0, 3.73, 0], [-0.09, 0, 3.67]], "born_charges_e": [{"site": "Cs", "mean": 1.46, "tensor": [[1.31, 0.09, -0.05], [0.02, 1.6, -0.04], [-0.05, -0.06, 1.47]]}, {"site": "Ni", "mean": 1.38, "tensor": [[2.3, 0.11, 0.19], [-0.04, 0.76, 0.23], [-0.06, 0.26, 1.08]]}, {"site": "P", "mean": 2.01, "tensor": [[3.53, 0.23, -0.5], [0.14, 1.46, 0.32], [-0.26, 0.29, 1.04]]}, {"site": "S1", "mean": -1.35, "tensor": [[-1.84, 0.36, -0.08], [0.32, -1.05, 0.27], [-0.15, 0.46, -1.17]]}, {"site": "S2", "mean": -1.39, "tensor": [[-1.85, 0.31, 0.28], [0.29, -1.55, -0.19], [0.18, 0.03, -0.76]]}, {"site": "S3", "mean": -1.42, "tensor": [[-2.3, 0.14, 0.26], [0.17, -0.84, -0.21], [0.31, -0.23, -1.12]]}]}, "ground_state": {"method": "r²SCAN+rVV10", "program": "dft", "energy_above_hull_meV_per_atom": 0, "magnetic_order": "antiferromagnetic"}, "run_times": {"this_property": ["HSE06 single point (44 atoms, 4 k-points, spin-polarised): 46 s on 16 vCPUs (AMD EPYC).", "HSE06 DFPT permittivity and Born charges with their ground state (44 atoms, 4 k-points, further k-points of its own for the field's response, spin-polarised): 7.2 min on 32 vCPUs (AMD EPYC).", "Together these used 4.0 vCPU-hours."]}}